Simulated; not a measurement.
{"formula": "Ti7Rh4Ir2B8", "space_group": "Pm", "property": "Bader charges", "method": {"name": "r²SCAN, with Bader's analysis of the density", "program": "our DFT code", "known_error": "In our tests on over 100 crystals, our DFT code's and VASP's mean charges of an element differed by 0.01 e in the median, and by about 0.3 e at most, in perchlorates, where our DFT code's match a calculation with all the electrons."}, "notes": ["Sites are numbered by element in the order of the structure's list, and are given only where an element's atoms differ by 0.05 e or more.", "A Bader charge is not an oxidation state: in a salt it's usually smaller, and in an alloy it also counts how the atoms share the space.", "Our own script averages the atoms' charges, and gives any maximum of the density on a bond between two like atoms of a non-metal or metalloid to those atoms.", "Electrons between the atoms, as in an electride, count as an atom's unless the density has a maximum there.", "The values leave out spin–orbit coupling."], "values": {"mean_charges_e": {"Ti": 1.56, "Rh": -0.75, "Ir": -1.03, "B": -0.73}, "charges_of_unlike_sites_e": {"Rh1": -0.78, "Rh2": -0.73, "Rh3": -0.74, "Rh4": -0.73, "B1": -0.2, "B2": -0.06, "B3": -0.89, "B4": -0.97, "B5": -0.96, "B6": -0.89, "B7": -0.95, "B8": -0.96}, "mean_basin_volumes_Å3": {"Ti": 8.6, "Rh": 16.3, "Ir": 18.2, "B": 9.0}}, "structure": {"cell": {"a": 9.198, "b": 3.189, "c": 9.202, "beta": 119.96}, "sites": [["Ti", "1a", 0, 0, 0], ["Ti", "1a", 0.0854, 0, 0.3633], ["Ti", "1a", 0.275, 0, 0.9143], ["Ti", "1a", 0.3611, 0, 0.2765], ["Ti", "1a", 0.4468, 0, 0.6392], ["Ti", "1a", 0.6388, 0, 0.1929], ["Ti", "1a", 0.7238, 0, 0.5538], ["Rh", "1b", 0.0081, 0.5, 0.7673], ["Rh", "1b", 0.2053, 0.5, 0.6301], ["Rh", "1b", 0.714, 0.5, 0.7845], ["Rh", "1b", 0.8711, 0.5, 0.4339], ["Ir", "1b", 0.5167, 0.5, 0.9242], ["Ir", "1b", 0.8545, 0.5, 0.1216], ["B", "1a", 0.0282, 0, 0.6105], ["B", "1a", 0.6947, 0, 0.9442], ["B", "1b", 0.1429, 0.5, 0.2122], ["B", "1b", 0.2081, 0.5, 0.0589], ["B", "1b", 0.2969, 0.5, 0.4303], ["B", "1b", 0.4262, 0.5, 0.1231], ["B", "1b", 0.5143, 0.5, 0.4942], ["B", "1b", 0.5793, 0.5, 0.3418]], "relaxed_in": "r²SCAN", "starting_structure": "a calculated one from the Materials Project"}, "ground_state": {"method": "r²SCAN", "program": "our DFT code", "energy_above_hull_meV_per_atom": 55, "magnetic_order": "none"}, "run_times": {"this_property": ["Our DFT code, r²SCAN single point with Bader charges (21 atoms, 384 k-points): 63 s on 16 vCPUs (Intel Xeon)."]}}